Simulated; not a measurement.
{"formula": "ScPt3Zn2", "space_group": "P-3m1", "property": "Bader charges", "method": {"name": "r²SCAN, with Bader's analysis of the density", "program": "our DFT code", "known_error": "In our tests on over 100 crystals, our DFT code's and VASP's mean charges of an element differed by 0.01 e in the median, and by about 0.3 e at most, in perchlorates, where our DFT code's match a calculation with all the electrons."}, "notes": ["Sites are numbered by element in the order of the structure's list, and are given only where an element's atoms differ by 0.05 e or more.", "A Bader charge is not an oxidation state: in a salt it's usually smaller, and in an alloy it also counts how the atoms share the space.", "Our own script averages the atoms' charges, and gives any maximum of the density on a bond between two like atoms of a non-metal or metalloid to those atoms.", "Electrons between the atoms, as in an electride, count as an atom's unless the density has a maximum there.", "The values leave out spin–orbit coupling."], "structure": {"cell": {"a": 4.419, "c": 10.851}, "sites": [["Sc", "2d", "1/3", "2/3", 0.1714], ["Pt", "2c", 0, 0, 0.2634], ["Pt", "2d", "1/3", "2/3", 0.4233], ["Pt", "2d", "1/3", "2/3", 0.9177], ["Zn", "1a", 0, 0, 0], ["Zn", "1b", 0, 0, 0.5], ["Zn", "2d", "1/3", "2/3", 0.6663]], "relaxed_in": "r²SCAN", "starting_structure": "a calculated one from the Alexandria database"}, "values": {"mean_charges_e": {"Sc": 1.69, "Pt": -0.96, "Zn": 0.6}, "charges_of_unlike_sites_e": {"Pt1": -1.01, "Pt2": -0.77, "Pt3": -1.12, "Zn1": 0.53, "Zn2": 0.67, "Zn3": 0.59}, "mean_basin_volumes_Å3": {"Sc": 9.2, "Pt": 20.3, "Zn": 10.8}}, "ground_state": {"method": "r²SCAN", "program": "our DFT code", "energy_above_hull_meV_per_atom": 76, "magnetic_order": "none"}, "run_times": {"this_property": ["Our DFT code, r²SCAN single point with Bader charges (12 atoms, 605 k-points): 50 s on 4 vCPUs (Intel Xeon)."]}}